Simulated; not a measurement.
{"formula": "C7H8O3S", "space_group": "P2_12_12_1", "property": "band gap", "method": {"name": "HSE06, without phonons or spin–orbit coupling, but for the values that name the coupling", "program": "dft", "known_error": "In our tests on crystals of molecules or rare-gas atoms, HSE06's gap was 2 to 4.6 eV narrower than our G₀W₀'s and 3.8 narrower than one measured band gap, though 0.3 above one edge of absorption."}, "notes": ["HSE06's band edges were sought on its k-mesh, at points where the ground state's bands lie at or near their edges, and where its own levels pointed to a narrower gap. So a place that symmetry doesn't fix is usually taken from those bands, and is only rough.", "Coordinates of k are in the reciprocal axes of the conventional cell."], "structure": {"cell": {"a": 4.835, "b": 7.808, "c": 18.507}, "sites": [["C", "4a", -0.0024, 0.1092, 0.0801], ["C", "4a", 0.0213, 0.0532, 0.3656], ["C", "4a", 0.0559, 0.3871, 0.1207], ["C", "4a", 0.1467, 0.5516, 0.716], ["C", "4a", 0.1998, 0.9171, 0.596], ["C", "4a", 0.228, 0.672, 0.6666], ["C", "4a", 0.2391, 0.1533, 0.4027], ["H", "4a", -0.0159, 0.5595, 0.7556], ["H", "4a", 0.0605, 0.5439, 0.4696], ["H", "4a", 0.0734, 0.8683, 0.5516], ["H", "4a", 0.1293, 0.5624, 0.375], ["H", "4a", 0.0776, 0.9273, 0.9106], ["H", "4a", 0.1575, 0.0529, 0.6042], ["H", "4a", 0.2004, 0.7377, 0.8688], ["H", "4a", 0.1889, 0.7509, 0.9984], ["O", "4a", 0.0627, 0.7879, 0.431], ["O", "4a", 0.1217, 0.8326, 0.6622], ["O", "4a", 0.1448, 0.2125, 0.472], ["S", "4a", 0.1673, 0.6333, 0.2057]], "relaxed_in": "r²SCAN+rVV10", "starting_structure": "a measured one from the Crystallography Open Database"}, "values": {"band_gap_eV": 4.52, "gap_type": "direct", "valence_top_at": "near k = (0.48, 0, 0)", "conduction_bottom_at": "near k = (0.48, 0, 0)", "least_direct_gap_eV": 4.52, "band_gap_with_spin_orbit_eV": 4.52}, "ground_state": {"method": "r²SCAN+rVV10", "program": "dft", "energy_above_hull_meV_per_atom": 272, "band_gap_eV": 3.71, "magnetic_order": "none"}, "notes_on_the_results": {"notes": ["The valence bands are as high at the zone-boundary point k = (0.5, 0, 0.5), to within 0.01 eV.", "Spin–orbit coupling doesn't change the gap in r²SCAN on this structure, and so is taken not to change HSE06's."]}, "run_times": {"this_property": ["HSE06 single point with band energies (76 atoms, 8 k-points, bands at 6 k-points): 51 s on 16 vCPUs (AMD EPYC).", "r²SCAN single point, 2 runs (76 atoms): 18 s (18 k-points) and 56 s (56 k-points) on 16 vCPUs (Intel Xeon).", "r²SCAN single point with band energies, 5 runs (76 atoms, 18 k-points): from 18 s (bands at 6 k-points) to 61 s (bands at 27 k-points) on 16 vCPUs, summing to 3.5 min.", "r²SCAN+SOC single point with band energies (76 atoms, 18 k-points, with a search for the band edges over many further k-points): 5.2 min on 16 vCPUs (Intel Xeon).", "Together these used 2.8 vCPU-hours.", "Of these, the runs added for a study of the band edges with spin–orbit coupling (methods run: r²SCAN, r²SCAN+SOC) used 2.6 vCPU-hours.", "A calculation may also rest on runs that weren't added for it."]}}